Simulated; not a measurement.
{"title": "Selective deposition: binding and first reactions of MoO₂Cl₂ [dichlorodioxomolybdenum] on bare TiN(100)", "notation": "A star marks what is bound to the surface.", "series": [{"series": "Selective deposition: MoO₂Cl₂ [dichlorodioxomolybdenum] on each surface", "what_changes": "the surface"}, {"series": "Selective deposition: each precursor on bare TiN(100)", "what_changes": "the precursor"}], "method": {"slab": "The slab was cut from the bulk crystal, with 4 atomic layers. The lowest 2 are held at the bulk's places. For this record DFT relaxed all but the 52 held atoms of the slab's 104 (Ti₅₂N₅₂), in a periodic cell of 10.77 by 10.77 Å at 90° (1.16 nm²) that is 25 Å high.", "dft": "Plane-wave PAW DFT, with a cutoff of 540 eV (around which the plane waves fade out), a 3×3 mesh of k-points centred on Γ, Gaussian smearing of 0.2 eV and a dipole correction. Each gas is one molecule in a box, at the same cutoff. Structures were converged on r²SCAN+rVV10's own forces, to 0.03 eV/Å unless a doubt says otherwise, by our optimiser, in which a learned potential only chooses the next point. Each energy is then a single point with a search for lower electronic states, magnetic ones included. The values in optB88-vdW, rev-vdW-DF2 and RPBE are such single points on r²SCAN+rVV10's structures, and not those methods' own minima or saddles. RPBE has no dispersion term, so can put a state that dispersion binds, as it does a large adsorbed molecule, far too high.", "search_for_poses": "Poses of the whole molecule were proposed by the learned potential PET-MAD-S 1.6.0 and another learned potential, from 208 starts and by brief heating. DFT relaxed 4 of the lowest. The bound state is the lowest that stayed whole, of those and of the reactions' own starts, and a lower one may exist.", "search_for_reactions": "The sorts of reaction were chosen by rule, from the molecule's groups and the face's sites. Each was searched with the potential PET-MAD (PET-MAD-S 1.6, learned from r²SCAN without spin), with D3(BJ) added, from many docked starts at a few sites of each kind and from the lowest poses, by climbing from half-made bonds and by driving them. DFT followed the likeliest paths of the likeliest sorts, going by their tops and by how firmly their products are held. A product is its own path's, and a lower one may lie at another site. A saddle has a negative curvature in DFT, and was followed down on both sides. No barrier was searched for between the gas, the bound state and a path's own start. A lower path, or another reaction altogether, may exist.", "warnings": "The optimiser's points go through the program's interface for dynamics, which can warn of a trajectory's energy whenever the search jumps to an unrelated structure. A real change of electronic state at a given structure shows against its single point, and is then listed as a doubt.", "states": "All of these are r²SCAN+rVV10's, unless a key names another method. An atom's number is its place in the cell, and a bonded neighbour is any atom within about 1.3 times the sum of the covalent radii, which at a saddle can be a mere contact. Energies count from the surface before the step, with any arriving gas far away. An imaginary wavenumber is from DFT's curvature along a direction that the optimiser's model gave, so its size is a lower limit. Where a molecule has no bound empty level, its LUMO is a state of its box. A d band's centre is taken from 10 eV below the Fermi level to 5 eV above. The dipole is the whole cell's, and is positive where its positive end is on top. Lists of vibrations hold the other atoms still, and so can give a smaller imaginary one. Positions are those of the molecule and the atoms that hold it, with the vacuum along +z."}, "known_errors": ["This method's transition states missed our check against measurements: r²SCAN+rVV10 put 18 of 19, mostly of small molecules on silicon and metals, lower against the gas than experiments do, and was off by 0.38 eV on average (76% of their mean size, or 3.7 decades in a rate at 250 °C), and rev-vdW-DF2 by 0.30 eV (59%). A second check judged r²SCAN+rVV10's mean errors by pass marks that we fixed beforehand. Its measurements are mostly of small molecules, and its desorptions mostly of weakly bound ones, near 200 K. The 55 free-energy barriers to desorption from metals were 22% off, mostly too high, which passes, but is no better than guessing one value for all (rev-vdW-DF2 was 30% off, mostly too low, and misses). Without Au and Ag r²SCAN+rVV10's error is 32%, which would miss. The 31 on bare oxides and graphite were 18% off, which passes (rev-vdW-DF2 was 29% off, and misses). The 20 prefactors of desorption were 1.5 decades off, mostly too high, which only just passes, but is no better than guessing one value for all. The 16 free-energy barriers to a first reaction on metals were 26% off, mostly too low, which misses (rev-vdW-DF2 was 26% off, mostly too low, and misses). The 14 free-energy barriers to a layer's decomposition on metals were 51% off, mostly too high, which misses, and is no better than guessing one value for all (rev-vdW-DF2 was 50% off, and misses). The worst was four times too high, in a perfect layer that left its fragments no free site, and 3 more layers gave no value. The 10 chances that a precursor reacts at a collision were 4.2 decades off, too high in 8, which misses, and is no better than guessing one value for all (rev-vdW-DF2 was 4.0 decades off, too high in 8, and misses). About half of those references are our estimates from the dose that saturates a face, whereas the calculation is for its best site. The 12 chances that H₂ or CH₄ reacts at a collision with a metal were 1.6 decades off, too high in 12, which passes (rev-vdW-DF2 was 1.0 decades off, too high in 10, and passes). The 43 full layers' densities were 27% off, which misses. On metals the outcome was right for 42 of 43 molecules that react on heating, and 18 of 27 that leave whole, which misses. Another 5 of its slowest cases hadn't ended. No rate was checked for a precursor of Mo, Ru or Hf, on a native oxide, or for any precursor on a layer.", "In r²SCAN+rVV10, 39 bound states moved by 0.02 eV on average (1% of the binding), and by 0.2 eV at most. The tops of 34 fastest reactions moved by 0.11 eV (11% of the barrier): four were lower by 0.1 to 0.5 eV, and three were higher, the worst by 0.8 and 1.2 eV. Once a slower reaction's top fell by 0.5 eV, which made it the fastest. Both searches share their potentials and their rules for sites, so they can miss the same path.", "Outside the rates, energies are electronic ones, extrapolated to no smearing, with no zero-point, thermal or entropy terms and no spin–orbit coupling. They hold for this slab and coverage, and the slab's size wasn't varied for this case.", "The face is one ideal slab, without steps, defects or impurities other than any that its description names, and it carries one such molecule in each cell.", "These are calculated steps on ideal slabs, and no forecast of whether or where a film grows, even where the methods agree. A rule that we built on such steps called 22 of 50 published cases of selective deposition rightly (44%), where always saying “no selectivity” gets 25."], "binding": {"value": {"quantity": "adsorption energy, which is negative where it binds. With its sign turned it's the barrier to desorption, if none lies in the way of adsorption", "eV": {"r²SCAN+rVV10": -4.87, "optB88-vdW": -4.36, "rev-vdW-DF2": -4.16, "RPBE": -2.44}, "agreement": "The slab's 3 methods with dispersion agree on the sign, and span 0.71 eV, or 15% of r²SCAN+rVV10's value. RPBE, without dispersion, has the same sign as r²SCAN+rVV10."}, "relaxed_poses_above_the_lowest_in_r²SCAN+rVV10_eV": "0.00, 0.00, 0.00, 0.47. These are the relaxations' own energies, before any search for a lower magnetic state.", "held_by": "2 bonds between its O and the face's Ti, 1 bond between its Mo and the face's N and 2 bonds between its Cl and the face's Ti", "shortest_distances_Å": {"its O to the face's Ti": 1.91, "its Mo to the face's N": 2.03, "its Cl to the face's Ti": 2.45}, "its_most_stretched_bond": "Mo–Cl, by 13%", "states": {"the surface alone": {"bonded_neighbours_Å": {"Ti79": "N66 2.00, N104 2.12, N101 2.12, N92 2.12, N102 2.12", "Ti89": "N76 2.00, N102 2.12, N98 2.12, N101 2.12, N97 2.12"}, "bader_charges_e": {"Ti79": 1.84, "Ti89": 1.84}, "work_function_eV": 2.79, "d_band_centres_from_the_fermi_level_eV": {"Ti79": 0.6, "Ti89": 0.6}, "dipole_e_Å": -0.14}, "the free molecule": {"bonded_neighbours_Å": {"Mo105": "O107 1.68, O106 1.68, Cl109 2.25, Cl108 2.25", "O106": "Mo105 1.68", "O107": "Mo105 1.68"}, "bader_charges_e": {"Mo105": 2.46, "O106": -0.75, "O107": -0.75}, "homo_lumo_gap_eV": {"r²SCAN+rVV10": 4.18}}, "the bound molecule": {"bonded_neighbours_Å": {"Ti79": "O107 1.91, N92 2.11, N104 2.13, N102 2.16, N101 2.17, N66 2.27", "Ti89": "O106 1.91, N98 2.11, N97 2.13, N102 2.16, N101 2.17, N76 2.27", "Mo105": "O107 1.86, O106 1.86, N101 2.03, Cl109 2.54, Cl108 2.54", "O106": "Mo105 1.86, Ti89 1.91", "O107": "Mo105 1.86, Ti79 1.91"}, "bader_charges_e": {"Ti79": 1.94, "Ti89": 1.94, "Mo105": 1.82, "O106": -1.03, "O107": -1.03, "sum over the atoms from the gas": -1.6}, "work_function_eV": 4.13, "dipole_e_Å": -1.02}}, "vibrations": {"method": "r²SCAN+rVV10, harmonic, with imaginary wavenumbers written as negative", "moving_atoms": "Cl2MoNO2", "zero_point_energy_less_the_reactants_eV": 0.03, "wavenumbers_per_cm": [710, 689, 686, 501, 500, 440, 374, 305, 287, 258, 225, 213, 200, 172, 152, 105, 76, 62]}, "positions_Å": "N66 9.12 8.28 10.26; N76 6.63 9.94 10.26; Ti79 9.15 8.29 12.53; Ti88 4.92 7.45 12.42; Ti89 6.61 9.97 12.53; Ti91 7.47 5.75 12.42; N92 11.21 8.70 12.35; N97 4.53 9.54 12.32; N98 6.21 12.04 12.35; N101 7.03 7.85 12.34; N102 8.72 10.39 12.30; N104 9.55 6.20 12.32; Mo105 7.21 8.12 14.34; O106 6.69 9.90 14.43; O107 9.06 8.33 14.43; Cl108 4.81 7.49 14.87; Cl109 7.56 5.66 14.87"}, "reactions": [{"sort": "scission of its Mo–Cl bond", "equation": "MoO₂Cl₂ → MoO₂Cl* + Cl*", "reacting_bonds": {"where_the_path's_search_began": "with only the ligand brought to a Ti atom bonded to five N", "bonds_to_break": ["Mo105–Cl108"], "pairs_that_the_search_drew_together": ["Cl108–Ti88"]}, "outcome": "One saddle was found on the path.", "values": [{"quantity": "barrier, from the bound molecule to the highest saddle", "eV": {"r²SCAN+rVV10": 0.91, "optB88-vdW": 0.88, "rev-vdW-DF2": 0.9, "RPBE": 0.84}, "agreement": "The slab's 3 methods with dispersion span 0.03 eV, or 3% of r²SCAN+rVV10's value."}, {"quantity": "energy of the highest saddle, from the reactants apart", "eV": {"r²SCAN+rVV10": -3.95, "optB88-vdW": -3.48, "rev-vdW-DF2": -3.25, "RPBE": -1.6}, "agreement": "The slab's 3 methods with dispersion agree on the sign, and span 0.70 eV, or 18% of r²SCAN+rVV10's value. RPBE, without dispersion, has the same sign as r²SCAN+rVV10."}, {"quantity": "reaction energy with all the products on the surface, from the reactants apart", "eV": {"r²SCAN+rVV10": -4.26, "optB88-vdW": -3.77, "rev-vdW-DF2": -3.53, "RPBE": -2.01}, "agreement": "The slab's 3 methods with dispersion agree on the sign, and span 0.73 eV, or 17% of r²SCAN+rVV10's value. RPBE, without dispersion, has the same sign as r²SCAN+rVV10."}], "states": [{"state": "the path's start", "is": "a minimum", "energy_eV": -4.87, "lengths_Å": {"Mo105–Cl108": 2.54, "Cl108–Ti88": 2.45}, "bonded_neighbours_Å": {"Ti88": "N96 2.09, N97 2.13, N100 2.13, N101 2.15, N75 2.15, Cl108 2.45", "Mo105": "O107 1.86, O106 1.86, N101 2.03, Cl109 2.54, Cl108 2.54", "Cl108": "Ti88 2.45, Mo105 2.54"}, "bader_charges_e": {"Ti88": 1.89, "Mo105": 1.82, "Cl108": -0.68, "sum over the atoms from the gas": -1.6}, "work_function_eV": 4.13, "dipole_e_Å": -1.02, "other_bonds_since_the_reactants": "Ti79–O107, Ti89–O106, Ti91–Cl109 and N101–Mo105 formed"}, {"state": "the saddle", "is": "a saddle", "energy_eV": -3.95, "lengths_Å": {"Mo105–Cl108": 4.0, "Cl108–Ti88": 2.72}, "imaginary_wavenumber_per_cm": 69, "bonded_neighbours_Å": {"Ti88": "N96 2.03, N75 2.07, N100 2.13, N97 2.15, N101 2.18, Cl108 2.72", "Mo105": "O107 1.80, O106 1.88, N101 2.06, Cl109 2.41", "Cl108": "Ti87 2.66, Ti88 2.72"}, "bader_charges_e": {"Ti88": 1.86, "Mo105": 1.7, "Cl108": -0.72, "sum over the atoms from the gas": -1.73}, "work_function_eV": 4.27, "dipole_e_Å": -1.11, "other_bonds_since_the_reactants": "Ti79–O107, Ti87–Cl108, Ti89–O106, Ti91–Cl109 and N101–Mo105 formed"}, {"state": "the path's end", "is": "a minimum", "energy_eV": -4.26, "lengths_Å": {"Mo105–Cl108": 5.33, "Cl108–Ti88": 3.9}, "bonded_neighbours_Å": {"Ti88": "N75 1.99, N96 2.03, N100 2.11, N97 2.13, N101 2.14", "Mo105": "O107 1.79, O106 1.87, N101 2.08, Cl109 2.40", "Cl108": "Ti87 2.32"}, "bader_charges_e": {"Ti88": 1.84, "Mo105": 1.69, "Cl108": -0.68, "sum over the atoms from the gas": -1.69}, "work_function_eV": 4.31, "dipole_e_Å": -1.14, "other_bonds_since_the_reactants": "Ti79–O107, Ti87–Cl108, Ti89–O106, Ti91–Cl109 and N101–Mo105 formed"}], "vibrations_at_its_top": {"method": "r²SCAN+rVV10, harmonic, with imaginary wavenumbers written as negative", "moving_atoms": "Cl2MoNO2", "zero_point_energy_less_the_reactants_eV": 0.02, "wavenumbers_per_cm": [789, 671, 617, 518, 444, 436, 357, 329, 265, 217, 210, 193, 177, 145, 130, 100, 87, -51]}, "positions_Å": {"the saddle": "N75 4.97 7.45 10.27; Ti79 9.17 8.29 12.50; Ti87 3.32 4.98 12.37; Ti88 4.83 7.39 12.33; Ti89 6.61 9.94 12.57; Ti91 7.48 5.78 12.41; N96 2.83 7.08 12.24; N97 4.52 9.52 12.35; N100 5.42 5.35 12.25; N101 6.96 7.85 12.38; Mo105 7.55 8.05 14.35; O106 6.66 9.70 14.44; O107 9.31 8.40 14.49; Cl108 4.02 6.19 14.63; Cl109 7.48 5.70 14.91", "the path's end": "N75 4.97 7.46 10.24; Ti79 9.18 8.29 12.49; Ti87 3.30 4.94 12.48; Ti88 4.87 7.43 12.22; Ti89 6.63 9.95 12.55; Ti91 7.48 5.78 12.39; N96 2.88 7.05 12.35; N97 4.53 9.52 12.34; N100 5.37 5.38 12.31; N101 6.96 7.86 12.38; Mo105 7.58 8.11 14.35; O106 6.65 9.73 14.44; O107 9.34 8.44 14.49; Cl108 3.31 4.96 14.80; Cl109 7.24 5.81 14.93"}}], "other_sorts_that_were_searched": [{"sort": "scission of its Mo–O bond", "equation": "MoO₂Cl₂ → MoOCl₂* + O*", "outcome": "The potential ranked it behind those above, so DFT didn't follow it."}], "rates": {"about": "Rates are by transition-state theory, from each named method's energies on r²SCAN+rVV10's structures, with a value for each temperature. The spread is the range of the methods' logarithms. rev-vdW-DF2 and optB88-vdW are close kin, so their agreement shows little. Gases are ideal, with their translation, rigid rotation, symmetry number and spin. Calculated vibrations are r²SCAN+rVV10's harmonic ones, of the whole molecule and of the surface's light atoms that it engages. A small imaginary one counts as real, and any under 50 cm⁻¹ is raised to that. Every site is taken to cover 0.2 nm², to match the calculated one, to ignore its neighbours and to trap each molecule that strikes it while it's empty. Desorption follows from that by detailed balance. “At once” marks a constant over kT/h, about 10¹³ s⁻¹, where this theory fails and no spread is given. A reaction's rate is how fast an unreacted site is converted for good, if that were its only reaction. A product can fall back until its by-product leaves, or until a further step uses it up, which is assumed to take a second. Only the time that a site spends unreacted is counted, so a rate can exceed that step's. The rate includes the wait for a molecule, so it can't exceed the collisions, and methods that all reach that limit may still differ on the barrier. Tunnelling, other conformers and a weakly bound molecule's free gliding are left out, so the spread isn't the whole error. These are single steps on an ideal face, and not rates of growth.", "celsius": [150, 250, 350, 450], "gas_pressure_Pa": 10, "log10_collisions_with_a_site_per_second": [4.3, 4.2, 4.2, 4.1], "the_whole_molecule": {"vibrations": "calculated", "entropy_of_adsorption_J_per_mol_K_at_250_C_and_1_bar": -207, "desorption": {"log10_prefactor_per_second_at_250_C": 18.8, "arrhenius_activation_energy_eV_at_250_C": {"r²SCAN+rVV10": 4.77, "rev-vdW-DF2": 4.06, "optB88-vdW": 4.26}, "log10_rate_constant_per_second": {"r²SCAN+rVV10": [-38.0, -27.1, -19.8, -14.5], "rev-vdW-DF2": [-29.5, -20.3, -14.0, -9.5], "optB88-vdW": [-32.0, -22.2, -15.7, -10.9], "spread": [8.5, 6.8, 5.8, 5.0]}}, "log10_share_of_sites_taken_if_it_did_not_react": {"r²SCAN+rVV10": [0.0, 0.0, 0.0, 0.0], "rev-vdW-DF2": [0.0, 0.0, 0.0, 0.0], "optB88-vdW": [0.0, 0.0, 0.0, 0.0], "spread": [0.0, 0.0, 0.0, 0.0]}}, "reactions": [{"equation": "MoO₂Cl₂ → MoO₂Cl* + Cl*", "note": "By r²SCAN+rVV10 at 150 °C its product mostly falls back, so its rate rests on the assumed further step, and would be higher if that is quicker.", "vibrations": "calculated", "over_its_transition_state_from_the_bound_molecule": {"log10_prefactor_per_second_at_250_C": 12.6, "arrhenius_activation_energy_eV_at_250_C": {"r²SCAN+rVV10": 0.91, "rev-vdW-DF2": 0.9, "optB88-vdW": 0.88}, "log10_rate_constant_per_second": {"r²SCAN+rVV10": [1.8, 3.9, 5.3, 6.3], "rev-vdW-DF2": [1.9, 4.0, 5.3, 6.4], "optB88-vdW": [2.2, 4.2, 5.6, 6.5], "spread": [0.4, 0.3, 0.3, 0.2]}}, "log10_reverse_rate_constant_per_second": {"r²SCAN+rVV10": [8.5, 9.2, 9.7, 10.0], "rev-vdW-DF2": [8.8, 9.5, 9.9, 10.2], "optB88-vdW": [8.7, 9.4, 9.8, 10.2], "spread": [0.3, 0.3, 0.2, 0.2]}, "log10_rate_of_first_reaching_its_product_per_site_per_second": {"r²SCAN+rVV10": [1.8, 3.7, 4.1, 4.1], "rev-vdW-DF2": [1.9, 3.8, 4.1, 4.1], "optB88-vdW": [2.2, 3.9, 4.2, 4.1], "spread": [0.4, 0.2, 0.1, 0.0]}, "log10_rate_per_site_per_second": {"r²SCAN+rVV10": [-6.7, -5.3, -4.4, -3.7], "rev-vdW-DF2": [-6.9, -5.5, -4.6, -3.9], "optB88-vdW": [-6.5, -5.2, -4.3, -3.6], "spread": [0.4, 0.3, 0.3, 0.3]}}]}, "run_times": ["placing of the adsorbate's starts, by geometry alone: 2 s on 4 vCPUs (AMD EPYC).", "relaxations with a learned potential, and not DFT, 2 runs (109 atoms): 1 to 34 s each on one shared H100.", "anneals by molecular dynamics, and relaxations with a learned potential, and not DFT, 2 runs (109 atoms): 38 to 60 s each on one shared H100.", "search for poses with the learned potential PET-MAD-S 1.6.0 and D3 (109 atoms): 937 s on 16 vCPUs (AMD EPYC).", "r²SCAN+rVV10 relaxation, with the learned potential PET-MAD choosing the steps, 5 runs (104 to 109 atoms): 124 to 494 s each on 16 vCPUs (AMD EPYC).", "r²SCAN+rVV10 single point, with a search for lower electronic states, 5 runs (104 to 109 atoms): 673 to 1,185 s each on 16 vCPUs (AMD EPYC).", "r²SCAN+rVV10 relaxation of a molecule in the DFT code, with the learned potential PET-MAD choosing the steps (5 atoms): 22 s on 8 vCPUs (AMD EPYC).", "r²SCAN+rVV10 single point of a molecule in the DFT code, with a search for lower electronic states (5 atoms): 33 s on 8 vCPUs (AMD EPYC).", "search for the step's paths with the learned potential PET-MAD and D3(BJ), 2 runs (109 atoms): 2,058 to 2,466 s each on 16 vCPUs (AMD EPYC).", "r²SCAN+rVV10 search for saddles and their ends in the DFT code, with the learned potential PET-MAD choosing the steps (109 atoms): 3,207 s on 16 vCPUs (AMD EPYC).", "rev-vdW-DF2 single point of a molecule in the DFT code, with a search for lower electronic states (5 atoms): 16 s on 8 vCPUs (AMD EPYC).", "optB88-vdW single point of a molecule in the DFT code, with a search for lower electronic states (5 atoms): 15 s on 8 vCPUs (AMD EPYC).", "RPBE single point of a molecule in the DFT code, with a search for lower electronic states (5 atoms): 9 s on 8 vCPUs (AMD EPYC).", "rev-vdW-DF2 single point, with a search for lower electronic states, 2 runs (104 to 109 atoms): 348 to 383 s each on 16 vCPUs (AMD EPYC).", "optB88-vdW single point, with a search for lower electronic states, 2 runs (104 to 109 atoms): 336 to 381 s each on 16 vCPUs (AMD EPYC).", "RPBE single point, with a search for lower electronic states, 2 runs (104 to 109 atoms): 355 to 384 s each on 16 vCPUs (AMD EPYC).", "rev-vdW-DF2 single points on 3 structures in the DFT code, with a search for lower electronic states (109 atoms): 1,078 s on 16 vCPUs (AMD EPYC).", "optB88-vdW single points on 3 structures in the DFT code, with a search for lower electronic states (109 atoms): 1,127 s on 16 vCPUs (AMD EPYC).", "RPBE single points on 3 structures in the DFT code, with a search for lower electronic states (109 atoms): 1,056 s on 16 vCPUs (AMD EPYC).", "r²SCAN+rVV10 force constants by finite differences in the DFT code, 4 runs (104 to 109 atoms): 292 to 4,080 s each on 16 vCPUs (AMD EPYC, Intel Xeon).", "r²SCAN+rVV10 force constants by finite differences in the DFT code (5 atoms): 143 s on 8 vCPUs (AMD EPYC)."]}